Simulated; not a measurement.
{"formula": "MnRu3Ga2", "space_group": "Cmmm", "property": "relaxed structure and formation energy", "method": {"name": "r²SCAN", "program": "dft", "known_error": "On magnetic metals in our tests, it missed measured formation enthalpies by 0.08 eV per atom and volumes by 2% on average. Its competing phases and elements may have used any of our builds. Put on one zero, their energies agreed within 0.13 meV per atom in nine of ten, but about one magnetic run in fifty ended in another state."}, "notes": ["A learned potential took the relaxation's first steps, and DFT finished it. No distortion of lower symmetry was looked for, except any that an order of spins or orbitals brings, so the crystal may be unstable against one.", "The hull is built from a list of measured and predicted phases of these elements, in the same method. Most of those were relaxed by a learned potential and then loosely by DFT, which in a few left the potential's cell as it was.", "In our tests the cohesive energies of 22 transition metals missed by 0.4 eV per atom on average, and a compound carries its elements' errors in proportion.", "The states at the Fermi level are averaged over about 0.1 eV.", "A label such as Ru1 counts that element's sites, in the structure's order.", "The formation energy is relative to antiferromagnetic δ-Mn (lower in r²SCAN than its usual form), hcp Ru and α-Ga.", "Our list of phases has no other structure of this formula, so none was compared.", "r²SCAN can give a metal moments that are too large, or that the real one lacks, and can choose the wrong order."], "caution": "Some of these results are doubtful; see the notes after them.", "values": {"formation_energy_eV_per_atom": -0.317, "energy_above_hull_meV_per_atom": 20, "cohesive_energy_eV_per_atom": 4.95, "band_gap_eV": 0.0, "states_at_fermi_level_per_eV_per_atom": 0.46, "unenhanced_sommerfeld_coefficient_mJ_per_K2_per_mol_of_atoms": 1.09, "density_g_per_cm3": 10.26, "volume_Å3_per_atom": 13.42, "magnetic_order": "ferromagnetic", "kind_of_order_is_decided_in_this_method": false, "net_moment_μB_per_formula_unit": 2.52, "dimensions_of_bonding": 3, "is_polar": false, "nearest_neighbours_Å": {"Ru–Ga": 2.55, "Mn–Ru": 2.59}, "neighbours": {"Mn": "8 Ru (4 at 2.59 and 4 at 2.60 Å), 4 Ga at 2.94 Å and 2 Mn at 3.02 Å", "Ru1": "4 Ga at 2.55 Å, 4 Mn at 2.60 Å and 6 Ru (4 at 2.99 and 2 at 3.02 Å)", "Ru2": "2 Mn at 2.59 Å, 6 Ga (4 at 2.60 and 2 at 2.63 Å) and 6 Ru (2 at 2.97, 2 at 2.99 and 2 at 3.02 Å)", "Ga": "8 Ru (2 at 2.55, 4 at 2.60 and 2 at 2.63 Å), 2 Mn at 2.94 Å and 4 Ga (2 at 3.02 and 2 at 3.06 Å)"}, "lowest_mixture_of_other_formulas": [{"formula": "MnRu6Ga5", "space_group": "Cmmm", "share_of_atoms": 0.5, "formation_energy_eV_per_atom": -0.335, "structure_is_from": "Alexandria"}, {"formula": "Ru2MnGa", "space_group": "Fm-3m", "share_of_atoms": 0.5, "formation_energy_eV_per_atom": -0.337, "structure_is_from": "the Materials Project"}], "energy_above_that_mixture_meV_per_atom": 20}, "structure": {"cell": {"a": 4.224, "b": 12.635, "c": 3.017}, "sites": [["Mn", "2a", 0, 0, 0], ["Ru", "2c", 0.5, 0, 0.5], ["Ru", "4j", 0, 0.1671, 0.5], ["Ga", "4i", 0, 0.3376, 0]], "relaxed_in": "r²SCAN", "before_relaxation": {"source": "a calculated one from the Alexandria database", "space_group": "Cmmm", "cell": {"a": 4.253, "b": 12.722, "c": 3.041}, "sites": [["Mn", "2a", 0, 0, 0], ["Ru", "2c", 0.5, 0, 0.5], ["Ru", "4j", 0, 0.1659, 0.5], ["Ga", "4i", 0, 0.3373, 0]]}}, "notes_on_the_results": {"notes": ["Another state ties with parallel spins, which are shown by convention.", "The magnetic order is undecided, since the lowest states are too close to rank with confidence."]}, "run_times": {"relaxation_and_ground_state": ["The learned potential PET-OMat, first guess at the structure, which DFT may not use (6 atoms): 6 s on 4 vCPUs (AMD EPYC).", "r²SCAN single point, 7 runs (spin-polarised): from 10 s (6 atoms, 120 k-points) to 30 s (6 atoms, 1,080 k-points) on 4 vCPUs (AMD EPYC), summing to 1.9 min.", "r²SCAN single point, 6 runs (spin-polarised): from 7 s (12 atoms, 192 k-points, light settings) to 25 s (24 atoms, 144 k-points, light settings) on 16 vCPUs (AMD EPYC), summing to 92 s.", "r²SCAN relaxation, 2 runs (spin-polarised, 5 steps): 11 s (6 atoms, 432 k-points) and 22 s (12 atoms, 540 k-points) on 16 vCPUs (AMD EPYC).", "r²SCAN single point with band energies (6 atoms, 1,080 k-points, bands at 412 k-points, spin-polarised): 14 s on 16 vCPUs (AMD EPYC).", "Together these used 45 vCPU-minutes."]}}